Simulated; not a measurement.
{"formula": "La2Rh4Bi3Sb", "space_group": "P-4m2", "property": "Mössbauer parameters", "of": {"nucleus": "121Sb"}, "method": {"name": "r²SCAN", "program": "dft", "known_error": "In our tests its isomer shifts missed 16 measured ones by 0.5 mm/s on average, and its quadrupole couplings missed 83 measured ones of various elements, three of them Sb's, by 10% in the median."}, "notes": ["The parameters are for atoms at rest. Velocities are for the γ ray of 37.13 keV. The coupling is eQVzz, for the ground level's tabulated quadrupole moment Q of −543 mb (Stone, IAEA, INDC(NDS)-0833, 2021).", "The hyperfine field rests on the calculated magnetic order, leaves out its orbital and dipolar parts, and isn't given as a value. At Sb in Pd₂MnSb it was 15% too large (Phys. Rev. C 13, OSTI 7362589).", "The isomer shift is against InSb, from the density at the nucleus by a straight line that is fitted to the measured shifts of 16 sites. In our tests that line put InSb itself at +0.47 mm/s, and not at zero. How well it ranks similar crystals hasn't been tested.", "Spin–orbit coupling is left out, which can move the gradients at and beside Bi and Sb. In our tests it moved some heavy elements' by next to nothing, and Bi's in Bi₂Se₃ by over half.", "The gradients are those of the magnetic state, whose order, uneven filling of the orbitals or slight distortion can give a site a gradient or an asymmetry that the structure's symmetry forbids.", "The remaining notes are on the crystal's structure and ground state.", "The magnetic orders were compared without spin–orbit coupling, which is strong on Rh, and can change which is lowest."], "caution": "The crystal's structure or ground state is in some doubt; see the notes after the results.", "structure": {"cell": {"a": 4.676, "c": 10.596}, "sites": [["La", "2g", 0, 0.5, 0.2464], ["Rh", "1a", 0, 0, 0], ["Rh", "1b", 0.5, 0.5, 0], ["Rh", "2g", 0, 0.5, 0.6185], ["Bi", "1c", 0.5, 0.5, 0.5], ["Bi", "2g", 0, 0.5, 0.8682], ["Sb", "1d", 0, 0, 0.5]], "relaxed_in": "r²SCAN", "starting_structure": "a calculated one from the Alexandria database"}, "values": {"sites": {"Sb": {"isomer_shift_mm_per_s": 1.16, "quadrupole_coupling_mm_per_s": 5.03, "Vzz_1e21_V_per_m2": -11.5, "asymmetry": 0, "Vzz_axis": "along c", "contact_hyperfine_field_T": null}}}, "ground_state": {"method": "r²SCAN", "program": "dft", "energy_above_hull_meV_per_atom": 38, "magnetic_order": "ferromagnetic", "kind_of_order_is_decided_in_this_method": false}, "notes_on_the_results": {"notes": ["At Sb the calculation gives a contact hyperfine field of +0.2 T, counted as positive along the crystal's net spin moment.", "By Löwdin's projections, Sb's valence shell holds 1.56 s and 3.39 p electrons, of which the p orbital along the axis of Vzz holds 1.25 electrons, and the two across it 1.07 each on average. These counts move charge from anions to cations, so they compare only between sites with like neighbours, and to about 0.03 electron. In our tests an imbalance of under 0.2 electron followed the gradient poorly. In a few test crystals an s electron was worth about −19 mm/s of shift, and a p electron +1.", "The remaining notes are on the crystal's structure and ground state.", "The magnetic order is undecided, since the lowest states are too close to rank with confidence. DFT often gives a metal weak moments that the real one lacks, so this one's may not be real."]}, "run_times": {"this_property": ["r²SCAN single point with electric field gradients, 2 runs (10 atoms, spin-polarised): 69 s (784 k-points) and 99 s (1,690 k-points) on 16 vCPUs (AMD EPYC).", "r²SCAN single point (10 atoms, 512 k-points, spin-polarised): 55 s on 16 vCPUs (AMD EPYC).", "Together these used 59 vCPU-minutes."]}}